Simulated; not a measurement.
{"formula": "Ni2RhB", "space_group": "Cmcm", "property": "Bader charges", "method": {"name": "r²SCAN, with Bader's analysis of the density", "program": "our DFT code", "known_error": "In our tests on over 100 crystals, our DFT code's and VASP's mean charges of an element differed by 0.01 e in the median, and by about 0.3 e at most, in perchlorates, where our DFT code's match a calculation with all the electrons."}, "notes": ["A Bader charge is not an oxidation state: in a salt it's usually smaller, and in an alloy it also counts how the atoms share the space.", "Our own script averages the atoms' charges, and gives any maximum of the density on a bond between two like atoms of a non-metal or metalloid to those atoms.", "Electrons between the atoms, as in an electride, count as an atom's unless the density has a maximum there."], "caution": "The crystal's structure or ground state is in some doubt; see the notes after the results.", "structure": {"cell": {"a": 2.847, "b": 8.268, "c": 6.832}, "sites": [["Ni", "8f", 0, 0.1424, 0.0666], ["Rh", "4c", 0, 0.4258, 0.25], ["B", "4c", 0, 0.7297, 0.25]], "relaxed_in": "r²SCAN", "starting_structure": "a calculated one, made by putting other elements into a structure from the Materials Project or the Crystallography Open Database and relaxing it with the learned potential PET-OMat"}, "values": {"mean_charges_e": {"Ni": 0.13, "Rh": -0.18, "B": -0.08}, "mean_basin_volumes_Å3": {"Ni": 9.8, "Rh": 14.0, "B": 6.7}}, "ground_state": {"method": "r²SCAN", "program": "our DFT code", "energy_above_hull_meV_per_atom": 16, "magnetic_order": "ferromagnetic", "kind_of_order_is_decided_in_this_method": false}, "notes_on_the_results": {"notes": ["The remaining notes are on the crystal's structure and ground state.", "The magnetic order is undecided, since the lowest states are too close to rank with confidence. DFT often gives a metal weak moments that the real one lacks, so this one's may not be real."]}, "run_times": {"this_property": ["Our DFT code, r²SCAN single point with Bader charges (8 atoms, 1,080 k-points, spin-polarised): 38 s on 16 vCPUs (AMD EPYC)."]}}